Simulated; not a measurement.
{"formula": "Rb3TaPoSe3", "space_group": "R3m", "property": "refractive index and optical absorption", "method": {"name": "r²SCAN with spin–orbit coupling, by independent particles, with the shift that would give HSE06's gap without the coupling, and without excitons, local fields or phonons", "program": "dft", "known_error": "In our tests it missed 15 measured gaps of compounds of Tl, Pb or Bi by 0.4 eV on average, mostly too low, and eight refractive indices were 4% too high."}, "notes": ["Each transition is smeared by 0.1 eV, which limits how well an onset is placed.", "The remaining notes are on the crystal's structure and ground state.", "Nearly all the compounds of Po from which the hull is built are copies of like elements' compounds, so a missing competing phase is likelier than usual.", "Without spin–orbit coupling, the gap in r²SCAN+rVV10 of a compound of Pb, Bi or Po can be far wider than the real one, as it is in PbTe and Bi₂Te₃.", "With spin–orbit coupling a gap in r²SCAN+rVV10 is usually too narrow, so it needn't be nearer the real one than the gap without."], "structure": {"cell": {"a": 11.247, "c": 8.173}, "sites": [["Rb", "9b", 0.1478, 0.8522, 0], ["Ta", "3a", 0, 0, 0.6233], ["Po", "3a", 0, 0, 0.286], ["Se", "9b", 0.218, 0.782, 0.3899]], "relaxed_in": "r²SCAN+rVV10", "starting_structure": "a guess, made by putting other elements into another crystal's structure, with its cell estimated from like compounds, by learned potentials and a fit to DFT's volumes"}, "values": {"refractive_index_at_long_wavelengths": 2.18, "electronic_permittivity": 4.76, "refractive_index_at_589_nm": 2.43, "refractive_index_at_589_nm_by_polarisation": {"across c": 2.38, "along c": 2.53}, "birefringence_at_long_wavelengths": 0.061, "birefringence_at_589_nm": 0.157, "abbe_number": null, "onset_of_direct_absorption_at_1_per_μm_eV": 2.35, "onset_above_band_gap_eV": 0.02, "onset_of_direct_absorption_at_10_per_μm_eV": 2.79, "direct_absorption_at_589_nm_per_μm": 0, "efficiency_of_an_ideal_solar_cell_0.5_μm_thick_by_direct_absorption_percent": 15.0}, "ground_state": {"method": "r²SCAN+rVV10", "program": "dft", "energy_above_hull_meV_per_atom": 37, "magnetic_order": "none"}, "notes_on_the_results": {"notes": ["Every transition is moved up by 0.47 eV, which without the coupling would make the least direct gap 2.77 eV, as in HSE06. The coupling narrows r²SCAN's least direct gap by 0.43 eV, to 1.86 eV, which the shift makes 2.33 eV. It narrows r²SCAN's band gap by 0.44 eV, and the same change turns the 2.77 eV in HSE06 into 2.33 eV.", "The polarisations' onsets lie close together: their spread, from where one reaches 1 per μm to where all do, is 0.03 eV.", "Up to 9 eV, the mean ε₂, smoothed by 0.1 eV, has peaks of 4.4 at 3.9 eV, 4.9 at 4.5 eV and 5.4 at 7.1 eV.", "The mean index rises by 0.3164 from 656 to 486 nm, for an Abbe number of 4.5, which doesn't count, since the crystal absorbs at or near those wavelengths.", "Sunlight (AM1.5G) offers 8.4 mA/cm² above the band gap of 2.33 eV, of which a film 500 nm thick on a mirror, with no reflection at its front, absorbs 8.0. With only the radiative loss of a perfect absorber with that gap, a film's efficiency would be 15.0%.", "Without the coupling, by the same functional and shift, absorption would reach 1 per μm at 2.77 eV, which is at its band gap of 2.77 eV; the index at 589 nm would be 2.37; the Abbe number would be 5.7; a film's efficiency would be 7.6%."]}, "run_times": {"this_property": ["r²SCAN single point, 2 runs (8 atoms): 12 s (28 k-points) and 41 s (175 k-points) on 4 vCPUs (Intel Xeon).", "r²SCAN single point with band energies, 2 runs (8 atoms, 28 k-points): 14 s (bands at 3 k-points) and 44 s (bands at 33 k-points) on 4 vCPUs (Intel Xeon).", "HSE06 single point with band energies (8 atoms, 28 k-points, bands at 2 k-points): 40 s on 16 vCPUs (Intel Xeon).", "r²SCAN+SOC single point with band energies (8 atoms, 28 k-points, with a search for the band edges over many further k-points): 1.7 min on 16 vCPUs (Intel Xeon).", "r²SCAN+SOC single point with independent-particle optics (8 atoms, 4×4×4 k-mesh, 16×16×16 k-mesh for the optics, 112 empty bands): 35 min on 32 vCPUs (Intel Xeon).", "r²SCAN single point with independent-particle optics (8 atoms, 4×4×4 k-mesh, 16×16×16 k-mesh for the optics, 56 empty bands): 9.1 min on 16 vCPUs (Intel Xeon).", "r²SCAN single point with independent-particle optics (8 atoms, 4×4×4 k-mesh, 56 empty bands, k·p interpolation between the k-points): 4.2 min on 4 vCPUs (Intel Xeon).", "Together these used 22 vCPU-hours."]}}